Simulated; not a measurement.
{"series": "Ions by the loss of X from Ge(iPr)X3, in the gas", "what_changes": "the ligand X", "about": "These values are gathered from the members' own records, and the series may have further members that aren't given here. A pair of members is compared in the methods that have both. The methods disagree on it if two put it in opposite orders, each by more than any stated margin, and it's otherwise too close to tell if one is within that margin. Signs are counted likewise. A percentage is null where the mean size is within the margin. Agreement between methods doesn't show that they're right.", "quantities": [{"quantity": "the threshold at 0 K of dissociative attachment, with the electron on what is lost, in eV", "methods_and_checks": ["A threshold is the least energy that an electron has to bring for the parts at rest, with no barrier or resonance calculated, and a negative one means that the step gives out energy. Single points in PySCF, in a triple-zeta basis with diffuse functions (quadruple zeta for CCSD(T)), on ωB97X-D3(BJ) structures, with a shared spin–orbit shift and, unless the value is vertical, zero-point energy. A member may never have been made. Each ion has the lowest form that any start reached. Other isomers weren't searched for, and may lie lower. Thresholds of attachment aren't checked against measurements."], "members": [{"member": "e⁻ + GeH3(iPr) → GeH2(iPr) + H⁻ (X = H)", "ωB97M-V": 2.8, "PBE0-D3(BJ)": 2.87, "r²SCAN-D4": 2.79, "B2GP-PLYP-D3(BJ)": 3.01, "CCSD(T)": 2.9}, {"member": "e⁻ + GeMe3(iPr) → GeMe2(iPr) + CH3⁻ (X = Me)", "ωB97M-V": 3.39, "PBE0-D3(BJ)": 3.41, "r²SCAN-D4": 3.29, "B2GP-PLYP-D3(BJ)": 3.44, "CCSD(T)": 3.42}, {"member": "e⁻ + Ge(iPr)Cl3 → Ge(iPr)Cl2 + Cl⁻ (X = Cl)", "ωB97M-V": 0.43, "PBE0-D3(BJ)": 0.43, "r²SCAN-D4": 0.36, "B2GP-PLYP-D3(BJ)": 0.49, "CCSD(T)": 0.53}], "agreement": {"margin": 0.05, "all methods": {"on_each_member's_sign": {"agree": 3, "disagree": 0}, "on_each_pair's_order": {"agree": 3, "disagree": 0}}, "PBE0-D3(BJ) against ωB97M-V": {"on_each_member's_sign": {"agree": 3, "disagree": 0}, "on_each_pair's_order": {"agree": 3, "disagree": 0}, "mean_difference": 0.03, "mean_absolute_difference_as_percent_of_the_mean_size": 1.4, "mean_absolute_difference_in_changes_between_members_as_percent_of_their_mean_size": 2.4}, "r²SCAN-D4 against ωB97M-V": {"on_each_member's_sign": {"agree": 3, "disagree": 0}, "on_each_pair's_order": {"agree": 3, "disagree": 0}, "mean_difference": -0.06, "mean_absolute_difference_as_percent_of_the_mean_size": 2.7, "mean_absolute_difference_in_changes_between_members_as_percent_of_their_mean_size": 3.0}, "B2GP-PLYP-D3(BJ) against ωB97M-V": {"on_each_member's_sign": {"agree": 3, "disagree": 0}, "on_each_pair's_order": {"agree": 3, "disagree": 0}, "mean_difference": 0.107, "mean_absolute_difference_as_percent_of_the_mean_size": 4.8, "mean_absolute_difference_in_changes_between_members_as_percent_of_their_mean_size": 5.4}, "CCSD(T) against ωB97M-V": {"on_each_member's_sign": {"agree": 3, "disagree": 0}, "on_each_pair's_order": {"agree": 3, "disagree": 0}, "mean_difference": 0.0767, "mean_absolute_difference_as_percent_of_the_mean_size": 3.5, "mean_absolute_difference_in_changes_between_members_as_percent_of_their_mean_size": 2.4}}}, {"quantity": "the threshold at 0 K of dissociative ionisation, in eV", "methods_and_checks": ["A threshold is the least energy that an electron has to bring for the parts at rest, with no barrier or resonance calculated, and a negative one means that the step gives out energy. Single points in PySCF, in a triple-zeta basis with diffuse functions (quadruple zeta for CCSD(T)), on ωB97X-D3(BJ) structures, with a shared spin–orbit shift and, unless the value is vertical, zero-point energy. A member may never have been made. Each ion has the lowest form that any start reached. Other isomers weren't searched for, and may lie lower. The check that follows covers only the members that are marked as within it. On 16 measured thresholds of dissociative ionisation (of halomethanes, three hydrides and three carbonyls), ωB97M-V is off by a mean of 0.25 eV (2.1%), which passes the limit of 3% that was set beforehand, as do its trends."], "members": [{"member": "e⁻ + GeH3(iPr) → GeH2(iPr)⁺ + H + 2 e⁻ (X = H)", "ωB97M-V": 10.58, "PBE0-D3(BJ)": 10.5, "r²SCAN-D4": 10.6, "B2GP-PLYP-D3(BJ)": 10.57, "CCSD(T)": 10.72}, {"member": "e⁻ + GeMe3(iPr) → GeMe2(iPr)⁺ + CH3 + 2 e⁻ (X = Me)", "ωB97M-V": 9.58, "PBE0-D3(BJ)": 9.49, "r²SCAN-D4": 9.41, "B2GP-PLYP-D3(BJ)": 9.54, "CCSD(T)": 9.7}, {"member": "e⁻ + Ge(iPr)Cl3 → Ge(iPr)Cl2⁺ + Cl + 2 e⁻ (X = Cl)", "ωB97M-V": 11.45, "PBE0-D3(BJ)": 11.39, "r²SCAN-D4": 11.43, "B2GP-PLYP-D3(BJ)": 11.41, "CCSD(T)": 11.5}], "agreement": {"margin": 0.05, "all methods": {"on_each_member's_sign": {"agree": 3, "disagree": 0}, "on_each_pair's_order": {"agree": 3, "disagree": 0}}, "PBE0-D3(BJ) against ωB97M-V": {"on_each_member's_sign": {"agree": 3, "disagree": 0}, "on_each_pair's_order": {"agree": 3, "disagree": 0}, "mean_difference": -0.0767, "mean_absolute_difference_as_percent_of_the_mean_size": 0.7, "mean_absolute_difference_in_changes_between_members_as_percent_of_their_mean_size": 1.6}, "r²SCAN-D4 against ωB97M-V": {"on_each_member's_sign": {"agree": 3, "disagree": 0}, "on_each_pair's_order": {"agree": 3, "disagree": 0}, "mean_difference": -0.0567, "mean_absolute_difference_as_percent_of_the_mean_size": 0.7, "mean_absolute_difference_in_changes_between_members_as_percent_of_their_mean_size": 10.2}, "B2GP-PLYP-D3(BJ) against ωB97M-V": {"on_each_member's_sign": {"agree": 3, "disagree": 0}, "on_each_pair's_order": {"agree": 3, "disagree": 0}, "mean_difference": -0.03, "mean_absolute_difference_as_percent_of_the_mean_size": 0.3, "mean_absolute_difference_in_changes_between_members_as_percent_of_their_mean_size": 1.6}, "CCSD(T) against ωB97M-V": {"on_each_member's_sign": {"agree": 3, "disagree": 0}, "on_each_pair's_order": {"agree": 3, "disagree": 0}, "mean_difference": 0.103, "mean_absolute_difference_as_percent_of_the_mean_size": 1.0, "mean_absolute_difference_in_changes_between_members_as_percent_of_their_mean_size": 4.8}}}, {"quantity": "the threshold at 0 K of dissociative attachment, with the electron on what remains, in eV", "methods_and_checks": ["A threshold is the least energy that an electron has to bring for the parts at rest, with no barrier or resonance calculated, and a negative one means that the step gives out energy. Single points in PySCF, in a triple-zeta basis with diffuse functions (quadruple zeta for CCSD(T)), on ωB97X-D3(BJ) structures, with a shared spin–orbit shift and, unless the value is vertical, zero-point energy. A member may never have been made. Each ion has the lowest form that any start reached. Other isomers weren't searched for, and may lie lower. Thresholds of attachment aren't checked against measurements."], "members": [{"member": "e⁻ + GeH3(iPr) → GeH2(iPr)⁻ + H (X = H)", "ωB97M-V": 2.04, "PBE0-D3(BJ)": 2.02, "r²SCAN-D4": 2.01, "B2GP-PLYP-D3(BJ)": 2.09, "CCSD(T)": 2.08}, {"member": "e⁻ + GeMe3(iPr) → GeMe2(iPr)⁻ + CH3 (X = Me)", "ωB97M-V": 2.12, "PBE0-D3(BJ)": 2.14, "r²SCAN-D4": 1.92, "B2GP-PLYP-D3(BJ)": 2.13, "CCSD(T)": 2.11}, {"member": "e⁻ + Ge(iPr)Cl3 → Ge(iPr)Cl2⁻ + Cl (X = Cl)", "ωB97M-V": 1.12, "PBE0-D3(BJ)": 1.23, "r²SCAN-D4": 1.21, "B2GP-PLYP-D3(BJ)": 1.19, "CCSD(T)": 1.17}], "agreement": {"margin": 0.05, "all methods": {"on_each_member's_sign": {"agree": 3, "disagree": 0}, "on_each_pair's_order": {"agree": 2, "disagree": 1}}, "PBE0-D3(BJ) against ωB97M-V": {"on_each_member's_sign": {"agree": 3, "disagree": 0}, "on_each_pair's_order": {"agree": 3, "disagree": 0}, "mean_difference": 0.0367, "mean_absolute_difference_as_percent_of_the_mean_size": 2.8, "mean_absolute_difference_in_changes_between_members_as_percent_of_their_mean_size": 13.0}, "r²SCAN-D4 against ωB97M-V": {"on_each_member's_sign": {"agree": 3, "disagree": 0}, "on_each_pair's_order": {"agree": 2, "disagree": 1}, "mean_difference": -0.0467, "mean_absolute_difference_as_percent_of_the_mean_size": 6.1, "mean_absolute_difference_in_changes_between_members_as_percent_of_their_mean_size": 29.0}, "B2GP-PLYP-D3(BJ) against ωB97M-V": {"on_each_member's_sign": {"agree": 3, "disagree": 0}, "on_each_pair's_order": {"agree": 2, "disagree": 0, "too_close_to_tell": 1}, "mean_difference": 0.0433, "mean_absolute_difference_as_percent_of_the_mean_size": 2.5, "mean_absolute_difference_in_changes_between_members_as_percent_of_their_mean_size": 6.0}, "CCSD(T) against ωB97M-V": {"on_each_member's_sign": {"agree": 3, "disagree": 0}, "on_each_pair's_order": {"agree": 2, "disagree": 0, "too_close_to_tell": 1}, "mean_difference": 0.0267, "mean_absolute_difference_as_percent_of_the_mean_size": 1.9, "mean_absolute_difference_in_changes_between_members_as_percent_of_their_mean_size": 6.0}}}]}